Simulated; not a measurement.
{"material": "amorphous SiO₂/largely crystalline HfO₂ with an oxide layer of 50% Tb and 50% Zr", "family": "dipole layers between amorphous silica and largely crystalline hafnia", "design": {"dopant": "Zr", "codopant": "Tb", "share": 50}, "added_cations_1e14_per_cm2": {"Tb": 3.63, "Zr": 3.63}, "method": "Learned potentials made this structure. NEP89 quenched the two films, and PET-MAD relaxed them, and then, with every mass set to 25 u, melted the middle of the stack at 5000 K, held it at 3200 K for 4.5 ps, cooled it to 1400 K in 9 ps and then to 100 K, and relaxed it. r²SCAN in our DFT code at 500 eV (PAW, Γ point, dipole correction) then relaxed it for up to 12 steps, towards 0.12 eV/Å. Atoms tagged 0 stayed where the potentials put them, and those tagged 2 moved as one body. The undoped stacks' and crystalline oxides' values were calculated beforehand in our DFT code, with the same PAW files. A threshold shift is the vacuum step of a blank, which is the same stack with a layer of HfO₂, less this stack's. The learned potential is poor for open 4f shells, so it melted Y in place of Tb, and only the DFT relaxation tells the two apart. There Tb is trivalent, with its 4f electrons held in the core, so their levels are left out of the gap.", "check_against_measurements": "This method missed its check: for six elements, differences between mean shifts were 0.32 V off, where 0.25 was allowed and predicting no change gives 0.44. That supports a large change's direction, and not its size. The other quantities are unchecked. No measured shift was compared for Tb. No measured shift was compared for Zr.", "limits": "There is no silicon channel, gate metal or fixed charge, and the layer was put at the interface by hand. The potentials have no explicit long-range electrostatics. PET-MAD's energies favour large dipoles more than r²SCAN's do, so it probably exaggerates differences between layers. The slab's free faces can set its gap. The melt's height is fixed by an assumed volume for each oxide, which the added thickness mostly repeats.", "note": "This is one small glass. Its step scatters from glass to glass by 0.6 to 1.2 V, depending on the layer, so only the mean of many is a prediction. A state's shares are as our DFT code divides it among the atoms, and another division would give other shares.", "caution": "Some of these results are doubtful; see the notes after them.", "zero_of_the_shifts": "The blank only adds HfO₂ to HfO₂, which should shift nothing, yet its vacuum step lies 0.26 ± 0.05 V from that of the stack with no layer, for an unknown cause. So the zero of these shifts is unsure by about that much, and those from the blank were mostly more negative than the measured ones.", "threshold_shift_of_all_cells_V": {"mean": -0.348, "standard_error": 0.06, "cells": 125, "mean_from_the_stack_with_no_layer": -0.085}, "r2SCAN": {"vacuum_step_hafnia_less_silica_eV": -1.263, "slab_gap_eV": 4.417, "highest_filled_state_shares": {"Si": 0.0, "O": 0.95, "Hf": 0.03, "Zr": 0.02, "Tb": 0.01}, "lowest_empty_state_shares": {"Si": 0.0, "O": 0.4, "Hf": 0.49, "Zr": 0.1, "Tb": 0.01}, "threshold_shift_V": 0.015, "largest_force_left_eV_per_angstrom": 0.099, "dopants": {"Tb": {"effective_coordination_number": 5.22, "oxygen_bond_angstrom": 2.269, "share_of_its_oxygens_on_Si": 0.3, "share_of_its_oxygens_on_Hf": 0.6}, "Zr": {"effective_coordination_number": 4.82, "oxygen_bond_angstrom": 2.046, "share_of_its_oxygens_on_Si": 0.41, "share_of_its_oxygens_on_Hf": 0.41}}, "Si_O_Si_bridges": 42, "oxygens_on_one_Si": 12, "O_O_bonds": 0}, "structure_from_the_learned_potentials": {"cell_angstrom": [10.5, 10.5, 29.0], "elements": "Si O O O O O O Si O Si O O Si O Si Si O O O O O O O Si O Si Si Si O Si O O Si O Si O O O Si Si O O O O O O Si Si O O O O O O Si Si O O O O O Si Si O O O O Si O Si O Si Hf O O Hf O O Hf Hf Hf O O Hf O O Hf O O O O O O Hf Hf O O Hf O O O O O O O O Hf O O Hf O O Hf Hf O O Hf O O O O O O Hf O Hf O O O Hf O O O Hf Hf Hf Hf O O O O O Hf Hf Zr Tb O Tb O O O O O O O O O O O O Zr Zr Zr Tb O Tb", "tags": "1110101010101110100110010101011000111110100101100001110011010011010000012111122211122211212122121112111211122212212212112221211112122121212122221111111111111111111111", "positions_angstrom": [[7.546, 7.693, 15.164], [2.023, 8.027, 11.842], [1.15, 7.007, 14.179], [4.388, 4.452, 6.045], [5.621, 8.905, 10.268], [7.135, 4.186, 5.978], [1.756, 2.594, 11.776], [8.097, 5.47, 6.353], [6.632, 2.83, 12.524], [2.338, 1.19, 5.789], [6.389, 0.963, 9.812], [5.652, 2.505, 7.422], [5.553, 7.419, 9.619], [6.96, 6.611, 9.845], [2.484, 7.453, 13.279], [0.326, 8.301, 8.414], [8.079, 9.641, 10.814], [5.387, 7.601, 8.023], [7.51, 8.94, 6.956], [4.908, 3.953, 14.22], [4.747, 4.39, 11.579], [2.685, 3.723, 7.757], [7.8, 0.941, 7.546], [1.14, 3.778, 10.811], [9.202, 10.196, 5.4], [5.105, 3.291, 12.755], [0.176, 9.542, 5.732], [3.672, 5.553, 11.328], [9.549, 5.746, 5.652], [2.982, 1.636, 11.295], [0.037, 9.582, 11.42], [5.148, 8.707, 5.761], [6.307, 1.23, 8.194], [0.181, 9.492, 7.346], [1.606, 9.28, 10.951], [7.708, 8.945, 14.115], [9.572, 8.1, 9.389], [4.301, 6.65, 10.302], [7.336, 5.209, 9.081], [5.132, 10.328, 6.017], [9.176, 7.39, 11.938], [1.743, 5.409, 5.817], [5.978, 4.854, 8.259], [2.287, 4.957, 10.713], [0.517, 6.892, 7.624], [3.299, 1.856, 9.682], [6.861, 10.324, 13.812], [0.481, 6.482, 6.05], [0.49, 7.967, 5.264], [2.345, 2.781, 5.332], [3.814, 0.568, 5.472], [6.208, 10.396, 12.329], [1.554, 8.809, 9.402], [10.316, 4.433, 11.477], [2.765, 4.144, 6.187], [6.256, 7.944, 6.692], [7.758, 4.078, 10.099], [5.965, 7.662, 15.679], [8.501, 5.274, 7.929], [4.182, 1.968, 12.312], [6.557, 0.323, 5.354], [7.849, 10.387, 6.285], [6.544, 10.126, 10.775], [3.205, 8.583, 14.182], [1.267, 0.123, 5.16], [0.986, 2.952, 9.383], [5.297, 0.058, 7.643], [2.272, 2.344, 8.502], [1.971, 1.234, 7.373], [5.749, 4.013, 6.868], [7.004, 6.656, 6.073], [9.263, 8.569, 10.9], [9.996, 2.161, 23.405], [7.163, 0.465, 20.213], [4.491, 5.5, 17.786], [8.396, 7.298, 18.37], [1.991, 0.463, 20.162], [3.598, 3.91, 23.832], [2.156, 7.408, 22.31], [4.747, 5.658, 23.398], [0.571, 5.773, 19.731], [7.726, 6.269, 14.42], [2.622, 9.036, 18.698], [9.994, 5.66, 23.414], [5.996, 5.659, 21.813], [6.038, 0.408, 23.779], [0.613, 2.003, 19.76], [1.554, 3.878, 20.084], [8.847, 7.411, 23.84], [2.765, 10.338, 16.292], [8.85, 0.417, 23.84], [4.685, 0.361, 19.939], [8.848, 3.909, 23.835], [4.745, 9.155, 23.404], [0.843, 9.15, 19.593], [0.746, 9.153, 21.828], [10.025, 0.196, 19.57], [8.222, 3.901, 18.013], [4.786, 7.432, 19.664], [0.789, 3.912, 23.778], [7.221, 7.331, 20.127], [1.799, 5.71, 18.159], [9.393, 2.555, 19.056], [3.274, 9.157, 22.016], [10.011, 7.641, 19.549], [9.68, 3.53, 16.571], [3.24, 7.133, 18.409], [8.526, 2.161, 22.016], [0.79, 0.41, 23.778], [7.412, 7.41, 22.307], [7.15, 3.983, 20.064], [3.598, 7.408, 23.831], [9.997, 9.159, 23.416], [5.817, 5.593, 19.633], [8.525, 9.162, 22.029], [3.27, 5.658, 22.015], [8.376, 0.631, 18.463], [0.753, 2.159, 21.823], [3.15, 7.628, 16.483], [8.837, 3.971, 13.602], [0.744, 5.663, 21.827], [3.277, 2.157, 22.022], [6.039, 3.915, 23.779], [5.709, 2.204, 19.712], [3.599, 0.406, 23.835], [5.935, 9.222, 19.64], [7.145, 3.728, 16.189], [1.714, 1.915, 18.016], [9.435, 5.412, 18.69], [7.412, 0.411, 22.312], [1.938, 7.279, 20.204], [8.524, 5.661, 22.026], [6.038, 7.405, 23.774], [4.498, 9.178, 15.802], [7.409, 3.911, 22.307], [3.354, 0.404, 18.371], [4.745, 2.158, 23.411], [8.094, 0.911, 13.923], [5.999, 2.165, 21.828], [4.567, 3.965, 19.953], [0.788, 7.41, 23.788], [5.999, 9.154, 21.822], [2.16, 3.908, 22.306], [2.162, 0.407, 22.308], [1.423, 8.571, 15.775], [3.094, 3.84, 18.344], [8.972, 0.948, 16.582], [0.608, 1.001, 16.258], [7.033, 2.126, 18.216], [8.621, 7.682, 16.382], [7.574, 9.226, 18.376], [3.398, 6.2, 12.822], [0.524, 9.878, 14.565], [5.694, 10.477, 14.887], [4.38, 2.127, 18.093], [9.467, 1.603, 11.582], [4.947, 9.586, 17.742], [0.014, 1.94, 14.377], [2.469, 0.077, 11.366], [7.051, 5.744, 17.961], [9.973, 0.532, 13.155], [8.573, 2.728, 15.185], [8.423, 3.226, 11.733], [5.796, 5.284, 15.681], [0.467, 9.257, 17.376], [9.733, 5.936, 13.318]]}, "structure_after_r2SCAN": {"cell_angstrom": [10.5, 10.5, 29.0], "elements": "Si O O O O O O Si O Si O O Si O Si Si O O O O O O O Si O Si Si Si O Si O O Si O Si O O O Si Si O O O O O O Si Si O O O O O O Si Si O O O O O Si Si O O O O Si O Si O Si Hf O O Hf O O Hf Hf Hf O O Hf O O Hf O O O O O O Hf Hf O O Hf O O O O O O O O Hf O O Hf O O Hf Hf O O Hf O O O O O O Hf O Hf O O O Hf O O O Hf Hf Hf Hf O O O O O Hf Hf Zr Tb O Tb O O O O O O O O O O O O Zr Zr Zr Tb O Tb", "tags": "1110101010101110100110010101011000111110100101100001110011010011010000012111122211122211212122121112111211122212212212112221211112122121212122221111111111111111111111", "positions_angstrom": [[7.534, 7.486, 15.004], [2.109, 7.907, 11.733], [1.191, 6.853, 14.041], [4.388, 4.452, 6.045], [5.608, 8.849, 10.253], [7.135, 4.186, 5.978], [1.797, 2.568, 11.752], [8.097, 5.47, 6.353], [6.652, 2.67, 12.382], [2.338, 1.19, 5.789], [6.421, 0.904, 9.806], [5.652, 2.505, 7.422], [5.558, 7.367, 9.605], [6.974, 6.582, 9.844], [2.53, 7.3, 13.166], [0.326, 8.301, 8.414], [8.068, 9.542, 10.89], [5.387, 7.601, 8.023], [7.51, 8.94, 6.956], [4.918, 3.773, 14.08], [4.735, 4.217, 11.442], [2.685, 3.723, 7.757], [7.8, 0.941, 7.546], [1.15, 3.72, 10.776], [9.202, 10.196, 5.4], [5.129, 3.131, 12.62], [0.176, 9.542, 5.732], [3.698, 5.424, 11.24], [9.549, 5.746, 5.652], [2.966, 1.556, 11.256], [0.037, 9.386, 11.399], [5.148, 8.707, 5.761], [6.307, 1.23, 8.194], [0.181, 9.492, 7.346], [1.615, 9.181, 10.925], [7.68, 8.749, 13.967], [9.524, 8.095, 9.321], [4.327, 6.548, 10.254], [7.344, 5.183, 9.077], [5.132, 10.328, 6.017], [9.152, 7.204, 11.831], [1.743, 5.409, 5.817], [5.978, 4.854, 8.259], [2.277, 4.904, 10.64], [0.517, 6.892, 7.624], [3.297, 1.811, 9.658], [6.855, 10.156, 13.745], [0.481, 6.482, 6.05], [0.49, 7.967, 5.264], [2.345, 2.781, 5.332], [3.814, 0.568, 5.472], [6.14, 10.301, 12.304], [1.567, 8.771, 9.368], [10.313, 4.342, 11.428], [2.765, 4.144, 6.187], [6.256, 7.944, 6.692], [7.755, 4.017, 10.056], [5.972, 7.459, 15.546], [8.501, 5.274, 7.929], [4.197, 1.806, 12.248], [6.557, 0.323, 5.354], [7.849, 10.387, 6.285], [6.535, 10.06, 10.762], [3.253, 8.436, 14.048], [1.267, 0.123, 5.16], [0.968, 2.895, 9.361], [5.297, 0.058, 7.643], [2.272, 2.344, 8.502], [1.971, 1.234, 7.373], [5.749, 4.013, 6.868], [7.004, 6.656, 6.073], [9.228, 8.434, 10.861], [10.029, 1.857, 23.222], [7.196, 0.168, 20.028], [4.534, 5.24, 17.625], [8.434, 7.008, 18.189], [2.019, 0.171, 19.991], [3.631, 3.606, 23.649], [2.188, 7.105, 22.127], [4.779, 5.354, 23.215], [0.612, 5.483, 19.546], [7.683, 6.065, 14.251], [2.616, 8.75, 18.518], [10.027, 5.356, 23.231], [6.029, 5.355, 21.63], [6.071, 0.104, 23.597], [0.638, 1.714, 19.594], [1.598, 3.59, 19.91], [8.879, 7.108, 23.658], [2.774, 10.098, 16.169], [8.882, 0.113, 23.657], [4.712, 0.061, 19.793], [8.88, 3.605, 23.653], [4.778, 8.852, 23.221], [0.854, 8.86, 19.42], [0.778, 8.85, 21.646], [10.051, -0.089, 19.424], [8.262, 3.608, 17.87], [4.81, 7.136, 19.508], [0.822, 3.608, 23.596], [7.263, 7.028, 19.942], [1.831, 5.444, 17.975], [9.418, 2.254, 18.902], [3.306, 8.853, 21.833], [10.044, 7.338, 19.365], [9.745, 3.216, 16.441], [3.271, 6.862, 18.229], [8.558, 1.858, 21.834], [0.822, 0.106, 23.596], [7.444, 7.107, 22.124], [7.194, 3.691, 19.875], [3.63, 7.104, 23.648], [10.029, 8.856, 23.233], [5.855, 5.312, 19.458], [8.557, 8.859, 21.846], [3.303, 5.355, 21.832], [8.422, 0.323, 18.279], [0.785, 1.856, 21.64], [3.162, 7.384, 16.311], [8.848, 3.78, 13.503], [0.777, 5.359, 21.644], [3.309, 1.854, 21.839], [6.072, 3.611, 23.596], [5.756, 1.89, 19.531], [3.631, 0.103, 23.652], [5.963, 8.924, 19.467], [7.188, 3.478, 16.053], [1.763, 1.647, 17.879], [9.477, 5.125, 18.504], [7.445, 0.108, 22.129], [1.974, 6.981, 20.026], [8.556, 5.358, 21.843], [6.07, 7.101, 23.592], [4.51, 8.961, 15.668], [7.442, 3.608, 22.124], [3.369, 0.121, 18.242], [4.777, 1.855, 23.228], [8.1, 0.722, 13.805], [6.031, 1.861, 21.645], [4.618, 3.673, 19.773], [0.821, 7.107, 23.605], [6.032, 8.851, 21.639], [2.193, 3.604, 22.123], [2.194, 0.104, 22.125], [1.44, 8.387, 15.65], [3.133, 3.554, 18.175], [9.005, 0.681, 16.408], [0.646, 0.835, 16.09], [7.073, 1.815, 18.033], [8.644, 7.432, 16.191], [7.598, 8.926, 18.2], [3.451, 6.044, 12.745], [0.529, 9.68, 14.43], [5.741, 10.305, 14.87], [4.427, 1.815, 17.935], [9.528, 1.47, 11.476], [4.951, 9.27, 17.616], [0.04, 1.754, 14.202], [2.391, 0.022, 11.346], [7.088, 5.471, 17.784], [9.973, 0.331, 13.023], [8.6, 2.493, 15.037], [8.456, 3.075, 11.629], [5.826, 5.069, 15.559], [0.441, 9.013, 17.24], [9.742, 5.771, 13.251]]}, "notes_on_the_results": {"known_limit": "Where our DFT code holds a lanthanide's 4f shell in the core, it uses pslibrary's PAW files with an added f projector. That projector was set by agreement with VASP, so a repeat in VASP isn't wholly independent. "}, "run_times": ["melt and quench of 2 cells with the learned potential PET-MAD, 64 runs (166 atoms): 2,493 to 5,575 s each on 4 vCPUs (AMD EPYC, Intel Xeon).", "r²SCAN relaxation in our DFT code, 127 runs (166 atoms): 112 to 939 s each on 16 vCPUs (AMD EPYC, Intel Xeon).", "HSE06 single point in our DFT code, 4 runs (166 atoms): 434 to 899 s each on 16 vCPUs (AMD EPYC, Intel Xeon)."]}